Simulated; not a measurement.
{"formula": "RbTl2VBr6", "space_group": "R-3", "property": "band gap", "method": {"name": "HSE06, without phonons or spin–orbit coupling, but for the values that name the coupling", "program": "dft", "known_error": "In our tests on 44 magnetic insulators of 3d metals, HSE06 missed the measured gap, mostly an edge of absorption, by 0.7 eV on average, and was usually too wide."}, "notes": ["The least direct gap is taken within one spin.", "Excitations within a partly filled d shell can absorb light far below this gap.", "That is with the moments along c, and is only an estimate, since a magnet's band edges may be other states in the two methods.", "Coordinates of k are in the reciprocal axes of the conventional cell.", "The remaining notes are on the crystal's structure and ground state.", "r²SCAN+U+rVV10 can choose the wrong magnetic order, or give one to a crystal that really has none."], "caution": "The crystal's structure or ground state is in some doubt; see the notes after the results.", "structure": {"cell": {"a": 8.306, "c": 17.135}, "sites": [["Rb", "3a", 0, 0, 0], ["Tl", "6c", 0, 0, 0.2656], ["V", "3b", 0, 0, 0.5], ["Br", "18f", 0.0331, 0.2666, 0.5853]], "relaxed_in": "r²SCAN+U+rVV10 (U = 1 eV on V)", "starting_structure": "a calculated one from the Alexandria database"}, "values": {"band_gap_eV": 2.5, "gap_type": "between opposite spins", "valence_top_at": "zone-boundary point k = (0, 0, 1.5)", "conduction_bottom_at": "Γ", "least_direct_gap_eV": 2.59, "least_direct_gap_at": "Γ", "band_gap_with_spin_orbit_eV": 2.48, "sizes_of_the_largest_moments_within_atomic_spheres_μB": {"V": 1.84}}, "ground_state": {"method": "r²SCAN+U+rVV10", "program": "dft", "energy_above_hull_meV_per_atom": 50, "band_gap_eV": 1.32, "band_gap_with_spin_orbit_eV": 1.3, "magnetic_order": "ferromagnetic", "kind_of_order_is_decided_in_this_method": false}, "notes_on_the_results": {"notes": ["The valence top is in the minority spin, and the conduction bottom in the other.", "The gap with spin–orbit coupling is HSE06's, less the 0.02 eV that the coupling takes from the gap in r²SCAN+U+rVV10 on this structure.", "The remaining notes are on the crystal's structure and ground state.", "The crystal's relaxation moved far from the starting structure.", "The crystal's relaxation began in space group R3 with 10 atoms in the primitive cell, and ended within 0.03 Å of the higher symmetry of space group R-3.", "The magnetic order is undecided, since the lowest states are too close to rank with confidence. The spins lie 7.5 Å or more apart and hardly couple, so they would be paramagnetic at all but the lowest temperatures.", "The gap depends on the order: in r²SCAN+U+rVV10 and on the same k-points, another state, with opposed spins and no net moment, has a gap that is 0.08 eV wider."]}, "run_times": {"this_property": ["HSE06 single point with band energies (10 atoms, 3×3×3 k-mesh, bands at 3 k-points, spin-polarised): 53 s on 16 vCPUs (Intel Xeon)."]}}